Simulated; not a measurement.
{"formula": "SrNi5Si3", "space_group": "Cmcm", "property": "orbital make-up of the electronic states", "method": {"name": "r²SCAN, with Löwdin's projections of the states", "program": "our DFT code", "known_error": "In our tests on 61 crystals, our DFT code and VASP agreed within 0.05 eV on a centre and 1 point on a share nine times in ten, but another choice of orbitals often changes a share by 10 to 60% of itself, and typically moves a centre by 0.1 eV, or by 0.3 for an early metal's d and 0.7 for a metal's p."}, "notes": ["Our DFT code projects the states on free atoms' orbitals, made orthogonal by Löwdin's method, and our own script averages over energy, so counts and shares are approximate.", "A shell's centre is the mean energy of the middle 80% of its filled states, over all its element's atoms, and its marks are the means around their 10% and 90% points. Its count includes its share of the bonds, so a formally empty shell has one too.", "Energies are from the Fermi level, and states are counted down to −12 eV, or −17 for Si 3p. A shell may have gaps between its marks, so its centre is a mean and needn't be a level. Weight in a distant band can pull a mark far out, and the centre too.", "Densities of states are of both spins, and are converged to about 5%, except beside narrow peaks and in dips. Those at the Fermi level are averaged over about 0.1 eV, so beside a steep edge they take in its tail.", "The rest of the states lies in shells that aren't named, such as most elements' outer s, or in no orbital, as between the atoms. Most metals' empty p shells aren't projected on, so their neighbours' counts and shares take in part of that weight.", "The empty d shell of Sr is projected on for the shares, and not for the counts.", "The d shell of Sr is wide enough to take in part of the neighbours' states, so its weight at the Fermi level can be too high."], "structure": {"cell": {"a": 3.685, "b": 11.748, "c": 11.66}, "sites": [["Sr", "4c", 0, 0.1658, 0.25], ["Ni", "4a", 0, 0, 0], ["Ni", "8f", 0, 0.195, 0.5635], ["Ni", "8f", 0, 0.4483, 0.1447], ["Si", "4c", 0, 0.8941, 0.25], ["Si", "8f", 0, 0.383, 0.5355]], "relaxed_in": "r²SCAN", "starting_structure": "a calculated one from the Alexandria database"}, "values": {"filled_shells": {"Ni 3d": {"electrons_per_atom": 8.9, "centre_eV": -2.26, "lower_mark_eV": -4.1, "upper_mark_eV": -1.0}, "Si 3p": {"electrons_per_atom": 3.2, "centre_eV": -3.77, "lower_mark_eV": -6.3, "upper_mark_eV": -1.0}}, "states_at_the_fermi_level_per_eV_per_atom": 0.44, "mean_states_per_eV_per_atom_in_ranges_from_the_fermi_level": {"−1.5 to 0 eV": 1.03, "−0.3 to 0 eV": 0.46, "0 to 0.3 eV": 0.38, "0 to 1.5 eV": 0.39}, "shares_at_the_fermi_level_percent": {"Ni 3d": 58, "Si 3p": 24, "Sr 4d": 8, "the rest": 9}, "states_at_the_fermi_level_per_eV_per_atom_of_its_element": {"Sr 4d": 0.32, "Ni 3d": 0.46, "Si 3p": 0.32}}, "ground_state": {"method": "r²SCAN", "program": "our DFT code", "energy_above_hull_meV_per_atom": 0, "magnetic_order": "none"}, "notes_on_the_results": {"notes": ["Within 1.5 eV of the Fermi level the density of states, per eV and atom and averaged over about 0.1 eV, is highest (2.55) at −1.45 eV. Within 1.5 eV of the Fermi level it is lowest (0.27) at +1.35 eV."]}, "run_times": {"this_property": ["Our DFT code, r²SCAN single point with density of states, 2 runs (18 atoms, 300 k-points, 2,166-point k-mesh for the density of states): 82 to 90 s each on 16 vCPUs (AMD EPYC).", "Of these, the runs added for the analysis of the shells (methods run: r²SCAN) used 22 vCPU-minutes.", "Of these, the runs added for the analysis of the Fermi level (methods run: r²SCAN) used 24 vCPU-minutes.", "A calculation may also rest on runs that weren't added for it."]}}